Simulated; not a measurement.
{"property": "how strain changes a hop's barrier", "host": "hexagonal La2O3", "formula": "La2O3", "defect": "an interstitial H", "symbol": "H_i", "method": "Plane-wave PAW DFT, in a supercell of 120 sites with one k-point away from Γ, Gaussian smearing of 0.01 eV and no symmetry, at 0 K and without vibrations, dispersion or spin–orbit coupling. The starts are the lowest form and the highest saddle of the lowest path for long-range travel that a search with elastic bands had found in r²SCAN, without strain and with an older build. r²SCAN relaxed the atoms to 0.005 eV/Å without strain, and to 0.01 at each strain of the series. The saddle, to twice those forces, came from a minimum-mode search that tested its curvature and order once but not its ends, and was mostly followed by relaxations across that mode and our own Newton steps along it. HSE06 and PBEsol each moved the atoms again, without strain. Each method has its own lattice and elastic constants, and its cutoff's middle is 570 eV in r²SCAN, 510 eV in HSE06 and 510 eV in PBEsol. Each relaxed cell was searched for lower electronic states. A strained one starts from the unstrained structure and magnetic order, so another form may come lower under strain. Dipoles come from the stress less the perfect supercell's, averaged over the defect's own symmetry. Charged formation energies have Kumagai and Oba's correction, with r²SCAN's static permittivity and its slope in the strain. Their dipoles take the band edge's own slope, in place of the program's estimated offset. A barrier is a plain difference of energies.", "known_error": "This kind missed its check against measurements. The main methods missed five measured migration volumes, all small, by 93% of their mean size on average. Only one was in a host with a gap, germanium, where r²SCAN has the right sign but over twice the size. No saddle's anisotropy was checked. A migration volume can depend on the supercell's size, mostly in oxides and Ge. In r²SCAN a larger supercell changed 13 of 77 migration volumes by over 10% and 0.5 Å³, with a median of 19% among those. Ten of them were among the 32 in oxides, and two among the five in Ge.", "definitions": "Strain and stress are positive in tension. The conventional cell's a lies along x and its b in the plane of x and y, and tensors are listed as xx, yy, zz, yz, xz and xy. The elastic dipole is minus the formation energy's slope in the strain, with the atoms' chemical potentials fixed. The relaxation volume is that energy's slope in the pressure, where 1 Å³ is 6.24 meV/GPa. It's the crystal's change of volume at a fixed number of sites. An atom's listed neighbours are only its nearest, and may leave out bonds that are over about a tenth longer. A charged defect's values depend on where its electrons go, and have the Fermi level tied to the valence band's top unless they name the conduction band. Where a strain splits either edge, dipoles and slopes take its mean. In this host two valleys of the valence band's top are nearly level, so its slope is a blend of theirs. The barrier is the saddle's energy over the lowest form's, which needn't lie beside it, and leaves out the defect's formation. The migration dipole is the saddle's less the mean over the lowest form's orientations, and a positive migration volume means that pressure raises the barrier. Under biaxial strain the crystal is a film on the named plane with a free face, and under uniaxial stress a bar along the named direction with free sides, both by linear elasticity. Slopes are for the printed orientation under each equivalent plane or direction. The series takes at each sign the one that lowers the energy most, as if the defect could turn, and does so for the form and the saddle separately, so it gives the easiest copy of this hop, which needn't be enough for long-range travel. The barrier's slopes hold only while a strain splits the lowest form's orientations by less than kT.", "notes": ["Another saddle on the path lay within 0.15 eV of this one, and could become the highest under strain.", "Another path's top lay within 0.15 eV of this saddle, and could come lower under strain.", "This charge needn't be the stable one at a given Fermi level.", "Without strain, one such path runs only within one plane, or any equivalent one, and the search found none as low that spreads further.", "At a biaxial strain of +2% in r²SCAN, the lowest form may have changed its form, as an atom moved 0.53 Å."], "host_crystal": {"space_group": "P-3m1", "a_b_c_Å": {"r²SCAN": [3.935, 3.935, 6.127], "HSE06": [3.919, 3.919, 6.139], "PBEsol": [3.906, 3.906, 6.041]}, "volume_per_atom_Å3": {"r²SCAN": 16.43, "HSE06": 16.33, "PBEsol": 15.97}, "bulk_modulus_GPa": {"r²SCAN": 116, "HSE06": 117, "PBEsol": 117}, "elastic_constants_in_r²SCAN_GPa": {"C11": 212, "C12": 127, "C13": 85, "C14": 31, "C24": -31, "C33": 134, "C44": 64, "C56": 31, "C66": 43}, "band_gap_eV": {"r²SCAN": 4.23, "HSE06": 5.28, "PBEsol": 3.77}, "gap_under_pressure_meV_per_GPa": {"r²SCAN": 1.8, "HSE06": 5.2, "PBEsol": 2.1}}, "lowest_form": {"charge": 1, "net_spin_μB": 0, "structure_in_r²SCAN": {"point_group_within_0.1_Å": "m", "in_words": "One H lies between the sites, with 1 O at 0.97 Å.", "nearest_atoms_Å": ["H 0.00 0.00 0.00", "O 0.49 0.28 0.79"]}, "Bader_charges_and_volumes_in_r²SCAN": "H +0.51 e and 1.8 Å³; the perfect host's La +2.09 e and 18.8 Å³; the perfect host's O -1.39 e and 14.8 Å³", "elastic_dipole_eV": {"r²SCAN": [3.7, 6.4, 3.8, -0.6, -1.1, -2.3], "HSE06": [4.3, 7.1, 3.5, -0.7, -1.3, -2.4], "PBEsol": [4.4, 7.3, 2.7, -0.8, -1.4, -2.5]}, "relaxation_volume_Å3": {"r²SCAN": 5.9, "HSE06": 5.9, "PBEsol": 5.2}, "relaxation_volume_with_the_Fermi_level_at_the_conduction_band_Å3": {"r²SCAN": 6.2, "HSE06": 6.8, "PBEsol": 5.6}}, "saddle": {"charge": 1, "net_spin_μB": 0, "structure_in_r²SCAN": {"point_group_within_0.1_Å": "2/m", "in_words": "One H lies between the sites, with 2 O at 1.21 Å. The host's other largest moves are La by 0.33 Å and La by 0.33 Å.", "nearest_atoms_Å": ["H 0.00 0.00 0.00", "O 0.00 0.95 -0.75", "O 0.00 -0.95 0.75", "La 0.00 1.29 1.85", "La 0.00 -1.29 -1.85"]}, "Bader_charges_and_volumes_in_r²SCAN": "H +0.57 e and 1.2 Å³", "elastic_dipole_eV": {"r²SCAN": [0.8, -1.0, 5.8, 4.2, 0.0, 0.0], "HSE06": [1.6, -0.5, 5.3, 4.2, 0.0, 0.0], "PBEsol": [1.9, 0.4, 4.8, 4.0, 0.0, 0.0]}, "relaxation_volume_Å3": {"r²SCAN": 5.0, "HSE06": 4.8, "PBEsol": 4.8}, "relaxation_volume_with_the_Fermi_level_at_the_conduction_band_Å3": {"r²SCAN": 5.3, "HSE06": 5.6, "PBEsol": 5.1}}, "hop": {"largest_moves_between_its_ends": "H by (0.0, 0.6, -0.4) Å", "barrier_eV": {"r²SCAN": 0.47, "HSE06": 0.48, "PBEsol": 0.35}, "migration_dipole_eV": {"r²SCAN": [-4.2, -6.0, 2.0, 4.2, 0.0, 0.0], "HSE06": [-4.1, -6.2, 1.9, 4.2, 0.0, 0.0], "PBEsol": [-3.9, -5.4, 2.1, 4.0, 0.0, 0.0]}, "migration_volume_Å3": {"r²SCAN": -0.8, "HSE06": -1.1, "PBEsol": -0.4}, "slopes_of_the_barrier": {"meV_per_%_of_biaxial_strain": {"(0 0 1)": {"r²SCAN": 127, "HSE06": 125, "PBEsol": 121}}, "meV_per_%_of_strain_under_uniaxial_stress": {"[1 0 0]": {"r²SCAN": 43, "HSE06": 42, "PBEsol": 42}, "[1 1 0], [0 1 0]": {"r²SCAN": 15, "HSE06": 11, "PBEsol": 15}}}, "classical_rates_with_an_assumed_prefactor_of_1e13_per_s": {"at_400_°C": {"log10_of_hops_per_s": {"r²SCAN": 9.5, "HSE06": 9.4, "PBEsol": 10.3}, "factor_at_1_GPa_of_pressure": {"r²SCAN": 1.1, "HSE06": 1.1, "PBEsol": 1.0}, "range_of_the_methods_in_decades": 0.9}}}, "agreement_of_the_methods": "Each of the defect's volumes and slopes has 3 methods. Of the 8 that aren't close to zero, they agree on every sign, and their range is a median 10% of the largest size.", "series_in_r²SCAN": {"hydrostatic_pressure": {"volume_change_%": [-1.5, 0.0, 1.5], "pressure_GPa": [1.79, 0.0, -1.68], "lowest_form": {"mean_distance_from_H_to_its_1_nearest_O_Å": [0.97, 0.97, 0.97]}, "saddle": {"mean_distance_from_H_to_its_2_nearest_O_Å": [1.204, 1.207, 1.209]}, "barrier_eV": [0.458, 0.466, 0.475]}, "biaxial_strain_on_(0 0 1)": {"strain_%": [-2.0, -1.0, 0.0, 1.0, 2.0], "stress_GPa": [-5.02, -2.41, 0.0, 2.2, 4.2], "volume_change_per_unit_strain": 0.73, "lowest_form": {"mean_distance_from_H_to_its_1_nearest_O_Å": [0.972, 0.971, 0.97, 0.969, 0.963]}, "saddle": {"mean_distance_from_H_to_its_2_nearest_O_Å": [1.203, 1.205, 1.207, 1.209, 1.211]}, "barrier_eV": [0.201, 0.336, 0.466, 0.59, 0.716]}, "uniaxial_stress_along_[1 0 0]_unless_another_is_named": {"strain_%": [-1.0, 0.0, 1.0], "stress_GPa": [-0.89, 0.0, 0.87], "volume_change_per_unit_strain": 0.14, "lowest_form": {"direction": ["[1 0 0]", null, "[0 1 0]"], "mean_distance_from_H_to_its_1_nearest_O_Å": [0.971, 0.97, 0.972]}, "saddle": {"direction": ["[1 0 0]", null, "[1 1 0]"], "mean_distance_from_H_to_its_2_nearest_O_Å": [1.206, 1.207, 1.207]}, "barrier_eV": [0.439, 0.466, 0.511]}}, "run_times": ["r²SCAN relaxation and search for lower states of the perfect supercell, in the DFT code (120 atoms): 177 s on 8 vCPUs (AMD EPYC).", "r²SCAN relaxation and search for lower states, in the DFT code (121 atoms): 210 s on 8 vCPUs (AMD EPYC).", "r²SCAN relaxations and searches for lower states under strain of the perfect supercell, in the DFT code, 5 runs (120 atoms): 315 to 698 s each on 8 vCPUs (AMD EPYC).", "r²SCAN relaxations and searches for lower states under strain, in the DFT code (121 atoms): 1,454 s on 8 vCPUs (AMD EPYC).", "r²SCAN saddle search and search for lower states, in the DFT code (121 atoms): 752 s on 8 vCPUs (AMD EPYC).", "r²SCAN saddle searches and searches for lower states under strain, in the DFT code (121 atoms): 1,249 s on 8 vCPUs (AMD EPYC).", "HSE06 relaxation and search for lower states of the perfect supercell, in the DFT code (120 atoms): 48 s on one H200.", "HSE06 relaxation and search for lower states, in the DFT code (121 atoms): 34 s on one H200.", "HSE06 saddle search and search for lower states, in the DFT code (121 atoms): 31 s on one H200.", "PBEsol relaxation and search for lower states of the perfect supercell, in the DFT code (120 atoms): 154 s on 8 vCPUs (AMD EPYC).", "PBEsol relaxation and search for lower states, in the DFT code (121 atoms): 116 s on 8 vCPUs (AMD EPYC).", "PBEsol saddle search and search for lower states, in the DFT code (121 atoms): 119 s on 8 vCPUs (AMD EPYC)."]}